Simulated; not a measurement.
{"formula": "KBC4N4", "space_group": "I4_1/a", "property": "orbital make-up of the electronic states", "method": {"name": "r²SCAN, with Löwdin's projections of the states", "program": "our DFT code", "known_error": "In our tests on 61 crystals, our DFT code and VASP agreed within 0.05 eV on a centre and 1 point on a share nine times in ten, but another choice of orbitals often changes a share by 10 to 60% of itself, and typically moves a centre by 0.1 eV, or by 0.3 for an early metal's d and 0.7 for a metal's p."}, "notes": ["Our DFT code projects the states on free atoms' orbitals, made orthogonal by Löwdin's method, and our own script averages over energy, so counts and shares are approximate.", "A shell's centre is the mean energy of the middle 80% of its filled states, over all its element's atoms, and its marks are the means around their 10% and 90% points. Its count includes its share of the bonds, so a formally empty shell has one too.", "What a shell has below the lowest energy that is counted, as in the 2s bands of N, O and F, is left out, so its count can be short.", "Energies are from the valence-band top, and states are counted down to −12 eV, or −17 for K 3p. A shell may have gaps between its marks, so its centre is a mean and needn't be a level. Weight in a distant band can pull a mark far out, and the centre too.", "The shares of the highest filled and the lowest empty state are means over any states that are degenerate with them. Those within 0.3 eV can differ, since a flatter band nearby can outweigh that state.", "The rest of the states lies in shells that aren't named, such as most elements' outer s, or in no orbital, as between the atoms. Most metals' empty p shells aren't projected on, so their neighbours' counts and shares take in part of that weight.", "The remaining notes are on the crystal's structure and ground state.", "The gap in r²SCAN is typically 20 to 30% too narrow, by our tests."], "values": {"filled_shells": {"K 3p": {"electrons_per_atom": 6.0, "centre_eV": -9.52, "lower_mark_eV": -9.6, "upper_mark_eV": -9.4}, "B 2p": {"electrons_per_atom": 2.3, "centre_eV": -4.58, "lower_mark_eV": -5.1, "upper_mark_eV": -0.9}, "C 2p": {"electrons_per_atom": 2.5, "centre_eV": -1.87, "lower_mark_eV": -7.3, "upper_mark_eV": -0.2}, "N 2p": {"electrons_per_atom": 3.5, "centre_eV": -0.89, "lower_mark_eV": -1.9, "upper_mark_eV": -0.2}}, "shares_within_0.3_eV_of_the_valence_band_top_percent": {"N 2p": 59, "C 2p": 33, "B 2p": 2, "the rest": 6}, "shares_within_0.3_eV_of_the_conduction_band_bottom_percent": {"C 2p": 42, "N 2p": 38, "B 2p": 5, "the rest": 16}, "shares_of_the_highest_filled_state_percent": {"N 2p": 59, "C 2p": 33, "B 2p": 2, "the rest": 6}, "shares_of_the_lowest_empty_state_percent": {"C 2p": 42, "N 2p": 37, "B 2p": 5, "the rest": 16}}, "structure": {"origin_choice": 2, "cell": {"a": 6.992, "c": 14.18}, "sites": [["K", "4a", 0, 0.25, 0.125], ["B", "4b", 0, 0.25, 0.625], ["C", "16f", 0.1075, 0.0974, 0.6883], ["N", "16f", 0.1872, 0.4845, 0.2672]], "relaxed_in": "r²SCAN", "starting_structure": "a calculated one from the Materials Project"}, "ground_state": {"method": "r²SCAN", "program": "our DFT code", "energy_above_hull_meV_per_atom": 403, "magnetic_order": "none"}, "notes_on_the_results": {"notes": ["The highest energy at which K 3p holds most of the states is −9.43 eV, with no empty range between that and the next filled states."]}, "run_times": {"this_property": ["Our DFT code, r²SCAN single point with density of states (20 atoms, 4×4×4 k-mesh, 9×9×9 k-mesh for the density of states): 17 s on 16 vCPUs (AMD EPYC)."]}}